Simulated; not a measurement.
{"formula": "Co2IrSb6", "space_group": "P-31m", "property": "Mössbauer parameters", "of": {"nucleus": "193Ir"}, "method": {"name": "r²SCAN", "program": "dft", "known_error": "These runs use's own PAW data, which differ from the ground state's."}, "notes": ["Spin–orbit coupling is left out, which can move the gradients at and beside Ir and Sb. In our tests it moved some heavy elements' by next to nothing, and Bi's in Bi₂Se₃ by over half.", "The remaining notes are on the crystal's structure and ground state.", "r²SCAN puts the magnetic metals Cr, Fe and Co too low in energy beside many of their compounds, so one that has been made can seem unstable, most of all where that element is among its competing phases."], "values": {"sites": {"Ir": {"isomer_shift_mm_per_s": -0.41, "quadrupole_splitting_mm_per_s": -0.31, "Vzz_1e21_V_per_m2": -2.04, "asymmetry": 0, "Vzz_axis": "along c"}}}, "structure": {"cell": {"a": 6.599, "c": 5.137}, "sites": [["Co", "2c", "1/3", "2/3", 0], ["Ir", "1b", 0, 0, 0.5], ["Sb", "6k", 0.3483, 0, 0.2496]], "relaxed_in": "r²SCAN", "starting_structure": "a calculated one from the Alexandria database"}, "ground_state": {"method": "r²SCAN", "program": "dft", "energy_above_hull_meV_per_atom": 139, "magnetic_order": "none"}, "notes_on_the_results": {"notes": ["The parameters are for atoms at rest. Velocities are for the γ ray of 73 keV. The splitting has the sign of eQVzz, for the ground level's tabulated quadrupole moment Q of +751 mb (Stone, IAEA, INDC(NDS)-0833, 2021).", "By Löwdin's projections in the DFT code, Ir's d orbitals hold 8.19 electrons, and dxy + dx²−y² − (dxz + dyz)/2 − dz² is −0.04, with z along the axis of Vzz. These counts move charge from anions to cations, so they compare only between sites with like neighbours, and to about 0.03 electron. A positive imbalance makes Vzz more positive, but uneven p orbitals, which aren't counted, often outweigh it.", "The isomer shift is against Ir metal, from the density at the nucleus by a straight line that is fitted to the measured shifts of 7 sites. So few sites make the known error itself unsure, and five of them are complex ions, which we calculated in salts of our own choice."]}, "run_times": {"this_property": ["r²SCAN single point with electric field gradients (9 atoms, 2,058 k-points): 2.1 min on 4 vCPUs (Intel Xeon).", "r²SCAN single point with electric field gradients on a coarser k-mesh as a check (9 atoms, 1,300 k-points): 99 s on 4 vCPUs (Intel Xeon).", "r²SCAN single point (9 atoms, 640 k-points): 66 s on 4 vCPUs (Intel Xeon).", "Together these used 20 vCPU-minutes."]}}